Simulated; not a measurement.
{"formula": "BiVO4", "space_group": "I4_1/amd", "property": "Seebeck coefficient against doping and temperature", "of": {"carriers": "electrons"}, "method": {"name": "Boltzmann equation at a constant relaxation time, on r²SCAN's bands with spin–orbit coupling", "program": "The DFT code and BoltzTraP2 26.3.1"}, "notes": ["BoltzTraP2 interpolated the bands from 164 k-points that symmetry leaves distinct, and misses further points near the edges by about 1 meV.", "Each mass is that of one parabolic band with as many electrons and the same conductivity or Seebeck coefficient.", "The values without an axis are for grains of all orientations side by side.", "While one sign of carrier conducts, the coefficient depends on how the relaxation time changes with energy, and not on its length. The second set of values has scattering in proportion to the density of states, which in doped crystals missed measurements by more, nearly always falling short, and sometimes had the wrong sign.", "The highest power factor is sought among the dopings of 10¹⁷ to 10²¹ per cm³ that give the coefficient the carriers' own sign, and leave the Fermi level within 0.5 eV of the gap.", "Doping only moves the Fermi level in the static crystal's bands, which is crude at 10²¹ per cm³. Phonon drag and polarons are left out, and whether the crystal can be so doped or so heated isn't calculated.", "The remaining notes are on the crystal's structure and ground state.", "With spin–orbit coupling a gap in r²SCAN is usually too narrow, so it needn't be nearer the real one than the gap without."], "caution": "Some of these results are doubtful; see the notes after them.", "structure": {"origin_choice": 2, "cell": {"a": 7.303, "c": 6.441}, "sites": [["Bi", "4a", 0, 0.75, 0.125], ["V", "4b", 0, 0.25, 0.375], ["O", "16h", 0, 0.0689, 0.2059]], "relaxed_in": "r²SCAN", "starting_structure": "a measured one from the Crystallography Open Database"}, "values": {"net_doping_per_cm3": [1e+18, 1e+19, 1e+20, 1e+21], "seebeck_coefficient_microvolt_per_K": {"300 K": [-684, -486, -290, -109], "600 K": [-748, -550, -352, -155], "900 K": [-776, -577, -378, -178]}, "seebeck_coefficient_with_scattering_by_density_of_states_microvolt_per_K": {"300 K": [-647, -449, -255, -98], "600 K": [-739, -540, -344, -159], "900 K": [-775, -576, -378, -182]}, "seebeck_coefficient_by_axis_microvolt_per_K": {"a": {"300 K": [-698, -500, -302, -111], "600 K": [-750, -552, -353, -152], "900 K": [-775, -577, -378, -176]}, "c": {"300 K": [-681, -483, -287, -108], "600 K": [-748, -550, -351, -155], "900 K": [-776, -577, -379, -179]}}, "conductivity_over_relaxation_time_1e18_per_ohm_m_s": {"300 K": [0.02, 0.2, 2.0, 18], "600 K": [0.018, 0.18, 1.7, 16], "900 K": [0.016, 0.16, 1.6, 15]}, "conductivity_over_relaxation_time_by_axis_1e18_per_ohm_m_s": {"a": {"300 K": [0.0052, 0.052, 0.52, 5.2], "600 K": [0.0048, 0.048, 0.48, 4.6], "900 K": [0.0043, 0.043, 0.43, 4.0]}, "c": {"300 K": [0.05, 0.5, 4.9, 44], "600 K": [0.043, 0.43, 4.3, 40], "900 K": [0.038, 0.38, 3.8, 36]}}, "fermi_level_above_the_conduction_band_bottom_eV": {"300 K": [-0.15, -0.09, -0.02, 0.06], "600 K": [-0.34, -0.22, -0.1, 0.04], "900 K": [-0.55, -0.37, -0.19, 0.01]}, "conductivity_mass_in_electron_masses": {"300 K": [1.4, 1.4, 1.4, 1.6], "600 K": [1.6, 1.6, 1.6, 1.7], "900 K": [1.8, 1.8, 1.8, 1.9]}, "seebeck_mass_in_electron_masses": {"300 K": [4.4, 4.4, 4.4, 4.0], "600 K": [3.6, 3.6, 3.6, 3.2], "900 K": [3.0, 3.0, 2.9, 2.6]}, "highest_power_factor_over_relaxation_time_1e10_W_per_m_K2_s": {"300 K": 24, "600 K": 40, "900 K": 47}, "doping_at_that_power_factor_per_cm3": {"300 K": 5e+20, "600 K": 7e+20, "900 K": 9e+20}, "seebeck_coefficient_at_that_power_factor_microvolt_per_K": {"300 K": -162, "600 K": -181, "900 K": -188}, "gap_of_these_bands_eV": 2.66}, "ground_state": {"method": "r²SCAN", "program": "dft", "energy_above_hull_meV_per_atom": 0, "magnetic_order": "none"}, "notes_on_the_results": {"notes": ["The bands have a gap of 2.66 eV, against a gap of 2.86 eV without spin–orbit coupling.", "Within 0.3 eV of their bottom, the conduction bands have minima at a point near k = (0, 0, 0.64) (2 valleys). Here k is in the reciprocal axes of the conventional cell. Valleys with a barrier of under 15 meV between them count as one.", "The remaining notes are on the crystal's structure and ground state.", "Without spin–orbit coupling, a wide gap in r²SCAN of an oxide of Bi is typically within about 10% of the measured edge of absorption."], "on_the_method": {"known_error": "In our only tests with gaps over 1 eV in r²SCAN, on three oxides and TiCoSb, whose gaps reach 2.2 eV, it fell short of all 14 measured coefficients, typically by a third."}}, "run_times": {"this_property": ["r²SCAN+SOC single point with band energies, 3 runs (12 atoms, 4×4×4 k-mesh): from 9 s (bands at 30 k-points) to 17 s (bands at 81 k-points) on 16 vCPUs (AMD EPYC), summing to 41 s.", "BoltzTraP2, band interpolation and Boltzmann transport (12 atoms, 12 bands, 164 irreducible k-points): 7 s on 4 vCPUs (AMD EPYC).", "BoltzTraP2, band interpolation and search for valleys (12 atoms, 12 bands, 164 irreducible k-points): 3 s on 4 vCPUs (AMD EPYC).", "Together these used 12 vCPU-minutes."]}}